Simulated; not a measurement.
{"material": "amorphous SiO₂/largely crystalline HfO₂ with an oxide layer of Gd, at 3.6×10¹⁴ cations/cm²", "family": "thinner and thicker dipole layers between amorphous silica and largely crystalline hafnia", "design": {"dopant": "Gd", "codopant": null, "share": 50, "cations": 4}, "added_cations_1e14_per_cm2": {"Gd": 3.63}, "method": "Learned potentials made this structure. NEP89 quenched the two films, and PET-MAD relaxed them, and then, with every mass set to 25 u, melted the middle of the stack at 5000 K, held it at 3200 K for 4.5 ps, cooled it to 1400 K in 9 ps and then to 100 K, and relaxed it. r²SCAN in VASP at 420 eV (PAW, Γ point, dipole correction) then relaxed it for up to 12 steps, towards 0.12 eV/Å. Atoms tagged 0 stayed where the potentials put them, and those tagged 2 moved as one body. A threshold shift is the vacuum step of a blank, which is the same stack with a layer of HfO₂, less this stack's. The learned potential is poor for open 4f shells, so it melted Y in place of Gd, and only the DFT relaxation tells the two apart. There Gd is trivalent, with its 4f electrons held in the core, so their levels are left out of the gap. Our DFT code has no PAW file of Eu, Gd or Yb with 4f in the core, so VASP calculated these cells. The undoped ones are our DFT code's. The blank's layer has as many cations as this one. What HSE06 adds to the blank is taken from a blank with eight. No cell was tested for whether bonds still join the silica to the hafnia.", "check_against_measurements": "At this dose the method failed its check. With La, Al and Y, mean shifts from the blank were 0.165 V off, where predicting no shift gives 0.166, though the three came out in the measured order. From the stack with no layer, which wasn't the check's zero, they were 0.05 V off. The measured values were interpolated or scaled from other doses, and the other elements and quantities are unchecked at this one. Measured with Gd alone, in other stacks: about −0.35 V from a cap of unknown dose, though +0.11 V without the gate's silicon overlayer (Caraveo-Frescas et al., Applied Physics Letters, 2012).", "limits": "There is no silicon channel, gate metal or fixed charge, and the layer was put at the interface by hand. The potentials have no explicit long-range electrostatics. PET-MAD's energies favour large dipoles more than r²SCAN's do, so it probably exaggerates differences between layers. The slab's free faces can set its gap. The melt's height is fixed by an assumed volume for each oxide, which the added thickness mostly repeats.", "note": "This is one small glass. Its step scatters from glass to glass by 0.6 to 1.2 V, depending on the layer, so only the mean of many is a prediction. A state's shares are of its weight inside VASP's PAW spheres, and another division would give other shares.", "zero_of_the_shifts": "The blank only adds HfO₂ to HfO₂, which should shift nothing, yet its vacuum step lies 0.21 ± 0.05 V from that of the stack with no layer, for an unknown cause. So the zero of these shifts is unsure by about that much, and those from the blank were mostly more negative than the measured ones.", "threshold_shift_of_all_cells_V": {"mean": -0.266, "standard_error": 0.08, "cells": 127, "mean_from_the_stack_with_no_layer": -0.051}, "r2SCAN": {"vacuum_step_hafnia_less_silica_eV": -0.38, "slab_gap_eV": 4.341, "highest_filled_state_shares": {"O": 0.93, "Si": 0.0, "Hf": 0.07, "Gd": 0.0}, "lowest_empty_state_shares": {"O": 0.13, "Si": 0.01, "Hf": 0.83, "Gd": 0.03}, "threshold_shift_V": -1.034, "largest_force_left_eV_per_angstrom": 0.158, "dopants": {"Gd": {"effective_coordination_number": 5.57, "oxygen_bond_angstrom": 2.29, "share_of_its_oxygens_on_Si": 0.47, "share_of_its_oxygens_on_Hf": 0.68}}, "Si_O_Si_bridges": 43, "oxygens_on_one_Si": 10, "O_O_bonds": 0}, "structure_from_the_learned_potentials": {"cell_angstrom": [10.5, 10.5, 28.0], "elements": "O O O O O Si Si Si Si O Si Si O O O O O O O O Si Si O O Si Si O O O O Si O O Si Si O O Si O O Si Si Si Si O Si O O O O O O Si Si O O O Si O O O O O Si O O O O O Si O O Hf O Hf Hf Hf Hf O O O O O O O O O O O Hf O O O O O O O O O O O O O O Hf Hf Hf O O O O O Hf Hf Hf O O O O O Hf Hf Hf Hf Hf Hf O Hf O Hf Hf O O O O O Hf Hf O O Hf O O O O Gd O Gd Gd O O O O Gd", "tags": "0110100111100100111001010110001111000011111110111000011100000000001110012211112111212112212221211212122112122121212112121221222211221111212221121111111111", "positions_angstrom": [[1.5, 6.109, 8.678], [10.066, 2.1, 11.895], [10.203, 9.876, 11.796], [9.453, 1.032, 5.351], [1.564, 7.948, 11.72], [4.208, 8.184, 6.356], [9.647, 2.476, 6.146], [10.413, 8.278, 11.623], [2.572, 8.275, 10.453], [3.58, 9.496, 10.628], [7.563, 3.917, 9.642], [3.072, 6.487, 8.544], [7.533, 4.379, 8.047], [9.764, 4.614, 12.943], [8.498, 3.562, 5.732], [2.8, 2.696, 7.67], [2.279, 1.728, 9.968], [1.196, 3.902, 11.224], [4.957, 1.065, 15.688], [9.347, 2.106, 7.709], [7.524, 4.675, 6.46], [10.1, 3.718, 11.609], [7.769, 8.031, 7.789], [3.858, 3.67, 10.879], [6.704, 9.218, 7.819], [0.443, 7.356, 8.921], [9.803, 7.607, 12.928], [3.265, 4.152, 5.585], [8.193, 6.123, 6.076], [9.105, 8.671, 5.549], [2.486, 2.801, 11.222], [6.036, 2.761, 12.188], [9.296, 0.565, 9.813], [6.694, 1.597, 11.296], [9.963, 10.041, 5.862], [0.976, 9.902, 5.343], [5.645, 8.907, 6.634], [2.952, 1.328, 8.534], [5.597, 0.449, 11.115], [2.65, 2.011, 12.597], [5.283, 4.088, 11.562], [2.875, 8.718, 15.4], [9.411, 0.718, 11.4], [4.212, 4.898, 14.233], [9.957, 7.478, 10.243], [2.338, 2.895, 6.113], [7.916, 0.816, 12.049], [3.434, 6.934, 10.084], [6.344, 4.684, 10.445], [3.351, 7.867, 7.709], [0.69, 3.065, 5.981], [9.98, 10.101, 7.484], [4.397, 5.188, 6.224], [4.873, 10.175, 9.925], [5.87, 9.118, 9.222], [5.06, 5.056, 12.826], [5.934, 4.643, 6.021], [2.359, 10.478, 5.958], [3.961, 5.355, 7.792], [3.424, 9.337, 5.536], [2.252, 0.192, 7.59], [2.692, 1.472, 5.363], [4.458, 0.77, 8.798], [8.807, 7.499, 6.682], [10.143, 7.243, 7.546], [4.354, 6.725, 5.609], [1.46, 8.596, 9.288], [9.029, 4.107, 10.394], [7.194, 2.319, 9.898], [9.003, 0.622, 8.266], [7.481, 0.161, 7.836], [2.258, 10.202, 15.178], [4.007, 4.951, 22.228], [5.157, 3.2, 22.653], [8.294, 8.384, 18.488], [5.816, 2.929, 16.512], [0.432, 6.587, 17.341], [8.846, 1.716, 15.488], [10.407, 3.21, 22.657], [1.675, 10.255, 18.899], [6.878, 6.787, 18.898], [1.441, 2.946, 18.977], [2.715, 3.208, 22.604], [10.359, 6.342, 15.208], [5.478, 4.952, 20.839], [9.389, 4.648, 17.091], [9.361, 6.613, 18.688], [5.477, 8.453, 20.837], [10.404, 10.209, 22.652], [5.588, 10.153, 16.944], [7.962, 10.207, 22.603], [8.004, 8.457, 20.645], [5.478, 1.455, 20.834], [7.348, 3.127, 18.909], [2.713, 10.205, 22.6], [9.377, 10.092, 18.692], [1.957, 8.274, 16.785], [2.757, 1.46, 20.645], [9.695, 1.75, 17.327], [2.755, 8.459, 20.64], [7.562, 3.261, 15.119], [5.154, 10.204, 22.65], [5.152, 6.702, 22.652], [4.666, 6.098, 15.191], [5.76, 6.789, 16.63], [1.343, 10.21, 21.127], [2.954, 1.528, 18.547], [8.006, 4.956, 20.648], [10.403, 6.706, 22.653], [6.348, 4.874, 17.152], [7.961, 6.71, 22.603], [7.182, 1.231, 16.802], [6.596, 3.204, 21.128], [8.166, 1.195, 18.635], [1.346, 3.21, 21.129], [4.443, 7.252, 18.023], [7.65, 6.334, 15.203], [8.007, 1.459, 20.646], [6.782, 10.178, 18.904], [7.964, 3.207, 22.604], [7.922, 5.062, 18.517], [4.005, 8.453, 22.226], [9.256, 8.456, 22.231], [8.938, 4.82, 14.919], [6.592, 6.703, 21.128], [9.259, 4.956, 22.232], [2.711, 6.708, 22.596], [4.011, 1.453, 22.228], [1.53, 7.002, 18.988], [0.686, 3.366, 17.131], [6.594, 10.205, 21.127], [0.227, 8.459, 20.841], [4.078, 10.217, 18.224], [4.581, 2.507, 18.005], [9.765, 8.318, 16.9], [1.586, 5.038, 16.909], [9.259, 1.459, 22.232], [2.998, 8.389, 18.597], [0.229, 1.462, 20.841], [2.756, 4.954, 20.643], [1.341, 6.708, 21.124], [7.019, 8.56, 16.743], [1.981, 1.82, 16.711], [0.227, 4.958, 20.839], [10.291, 3.065, 15.179], [0.49, 10.208, 16.991], [4.478, 8.783, 15.834], [3.082, 1.712, 14.668], [8.883, 8.142, 14.918], [4.58, 3.498, 15.032], [2.659, 4.704, 13.903], [9.411, 10.383, 15.106], [2.493, 7.679, 14.282], [1.244, 6.213, 13.474]]}, "structure_after_r2SCAN": {"cell_angstrom": [10.5, 10.5, 28.0], "elements": "O O O O O Si Si Si Si O Si Si O O O O O O O O Si Si O O Si Si O O O O Si O O Si Si O O Si O O Si Si Si Si O Si O O O O O O Si Si O O O Si O O O O O Si O O O O O Si O O Hf O Hf Hf Hf Hf O O O O O O O O O O O Hf O O O O O O O O O O O O O O Hf Hf Hf O O O O O Hf Hf Hf O O O O O Hf Hf Hf Hf Hf Hf O Hf O Hf Hf O O O O O Hf Hf O O Hf O O O O Gd O Gd Gd O O O O Gd", "tags": "0110100111100100111001010110001111000011111110111000011100000000001110012211112111212112212221211212122112122121212112121221222211221111212221121111111111", "positions_angstrom": [[1.5, 6.109, 8.678], [10.216, 2.024, 11.744], [10.189, 9.79, 11.812], [9.453, 1.032, 5.351], [1.605, 7.948, 11.691], [4.208, 8.184, 6.356], [9.647, 2.476, 6.146], [10.451, 8.204, 11.618], [2.596, 8.288, 10.438], [3.601, 9.509, 10.621], [7.62, 3.895, 9.623], [3.072, 6.487, 8.544], [7.533, 4.379, 8.047], [9.831, 4.467, 12.869], [8.498, 3.562, 5.732], [2.8, 2.696, 7.67], [2.279, 1.737, 9.946], [1.295, 3.923, 11.203], [5.34, 0.806, 15.463], [9.347, 2.106, 7.709], [7.524, 4.675, 6.46], [10.19, 3.646, 11.52], [7.769, 8.031, 7.789], [3.931, 3.684, 10.826], [6.704, 9.218, 7.819], [0.454, 7.361, 8.908], [9.902, 7.416, 12.865], [3.265, 4.152, 5.585], [8.193, 6.123, 6.076], [9.105, 8.671, 5.549], [2.571, 2.799, 11.184], [6.068, 2.728, 12.155], [9.298, 0.469, 9.8], [6.757, 1.581, 11.276], [9.963, 10.041, 5.862], [0.976, 9.902, 5.343], [5.645, 8.907, 6.634], [2.952, 1.328, 8.534], [5.696, 0.4, 11.087], [2.773, 1.964, 12.508], [5.352, 4.08, 11.541], [3.227, 8.429, 15.207], [9.473, 0.655, 11.374], [4.379, 4.719, 14.253], [9.977, 7.458, 10.219], [2.338, 2.895, 6.113], [7.999, 0.848, 12.043], [3.456, 6.938, 10.073], [6.43, 4.672, 10.444], [3.351, 7.867, 7.709], [0.69, 3.065, 5.981], [9.98, 10.101, 7.484], [4.397, 5.188, 6.224], [4.897, 10.173, 9.915], [5.863, 9.096, 9.207], [5.156, 5.025, 12.819], [5.934, 4.643, 6.021], [2.359, 10.478, 5.958], [3.961, 5.355, 7.792], [3.424, 9.337, 5.536], [2.252, 0.192, 7.59], [2.692, 1.472, 5.363], [4.458, 0.77, 8.798], [8.807, 7.499, 6.682], [10.143, 7.243, 7.546], [4.354, 6.725, 5.609], [1.48, 8.598, 9.266], [9.118, 4.05, 10.314], [7.244, 2.296, 9.869], [9.003, 0.622, 8.266], [7.481, 0.161, 7.836], [2.576, 9.905, 14.983], [4.423, 4.683, 22.043], [5.573, 2.932, 22.467], [8.661, 8.129, 18.333], [6.133, 2.68, 16.325], [0.795, 6.344, 17.188], [9.135, 1.482, 15.358], [10.823, 2.942, 22.471], [2.034, 9.993, 18.736], [7.252, 6.517, 18.705], [1.798, 2.682, 18.8], [3.131, 2.94, 22.418], [10.628, 6.094, 15.079], [5.894, 4.684, 20.654], [9.71, 4.331, 16.966], [9.718, 6.346, 18.508], [5.892, 8.185, 20.651], [10.82, 9.941, 22.466], [5.914, 9.904, 16.767], [8.378, 9.939, 22.417], [8.42, 8.189, 20.46], [5.894, 1.187, 20.648], [7.723, 2.853, 18.766], [3.128, 9.937, 22.414], [9.717, 9.835, 18.508], [2.314, 7.98, 16.593], [3.172, 1.192, 20.459], [10.021, 1.506, 17.171], [3.17, 8.191, 20.454], [7.849, 3.017, 14.999], [5.57, 9.936, 22.464], [5.568, 6.434, 22.466], [4.858, 5.84, 15.281], [6.116, 6.489, 16.597], [1.758, 9.942, 20.941], [3.291, 1.262, 18.379], [8.421, 4.688, 20.462], [10.819, 6.438, 22.467], [6.655, 4.565, 17.069], [8.376, 6.442, 22.417], [7.5, 0.978, 16.653], [7.012, 2.936, 20.942], [8.507, 0.928, 18.466], [1.762, 2.942, 20.943], [4.829, 7.094, 17.944], [7.902, 6.047, 15.222], [8.423, 1.191, 20.46], [7.14, 9.911, 18.741], [8.38, 2.939, 22.418], [8.279, 4.776, 18.363], [4.421, 8.185, 22.04], [9.671, 8.189, 22.045], [9.218, 4.576, 14.868], [7.008, 6.436, 20.942], [9.674, 4.688, 22.046], [3.127, 6.441, 22.41], [4.426, 1.185, 22.042], [1.901, 6.75, 18.81], [1.012, 3.09, 16.978], [7.009, 9.937, 20.941], [0.642, 8.191, 20.655], [4.397, 9.976, 18.01], [4.93, 2.175, 17.812], [10.114, 8.063, 16.758], [1.886, 4.767, 16.764], [9.675, 1.191, 22.046], [3.326, 8.163, 18.425], [0.644, 1.194, 20.655], [3.172, 4.686, 20.457], [1.757, 6.44, 20.938], [7.347, 8.318, 16.606], [2.296, 1.543, 16.547], [0.642, 4.69, 20.653], [10.567, 2.829, 15.024], [0.839, 9.972, 16.791], [4.816, 8.552, 15.65], [3.389, 1.441, 14.517], [9.07, 7.928, 14.855], [4.846, 3.281, 14.918], [2.835, 4.482, 13.904], [9.698, 10.167, 14.961], [2.853, 7.399, 14.065], [1.463, 5.992, 13.297]]}, "run_times": ["melt and quench of 2 cells with the learned potential PET-MAD, 64 runs (154 atoms): 1,945 to 4,539 s each on 4 vCPUs (AMD EPYC, Intel Xeon).", "r²SCAN relaxation in VASP, 128 runs (154 atoms): 628 to 22,147 s each on 16 vCPUs (AMD EPYC, Intel Xeon).", "HSE06 single point in VASP, 4 runs (154 atoms): 990 to 1,889 s each on 16 vCPUs (AMD EPYC)."]}